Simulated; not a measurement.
{"formula": "TaAuAl", "space_group": "P4/nmm", "property": "Bader charges", "method": {"name": "r²SCAN, with Bader's analysis of the density", "program": "our DFT code", "known_error": "In our tests on over 100 crystals, our DFT code's and VASP's mean charges of an element differed by 0.01 e in the median, and by about 0.3 e at most, in perchlorates, where our DFT code's match a calculation with all the electrons."}, "notes": ["A Bader charge is not an oxidation state: in a salt it's usually smaller, and in an alloy it also counts how the atoms share the space.", "Our own script averages the atoms' charges, and gives any maximum of the density on a bond between two like atoms of a non-metal or metalloid to those atoms.", "Electrons between the atoms, as in an electride, count as an atom's unless the density has a maximum there.", "The values leave out spin–orbit coupling."], "values": {"mean_charges_e": {"Ta": 0.07, "Au": -1.37, "Al": 1.3}, "mean_basin_volumes_Å3": {"Ta": 18.0, "Au": 23.9, "Al": 9.3}}, "structure": {"origin_choice": 2, "cell": {"a": 3.416, "c": 8.777}, "sites": [["Ta", "2c", 0.25, 0.25, 0.0715], ["Au", "2c", 0.25, 0.25, 0.396], ["Al", "2c", 0.25, 0.25, 0.7427]], "relaxed_in": "r²SCAN", "starting_structure": "a calculated one from the Alexandria database"}, "ground_state": {"method": "r²SCAN", "program": "our DFT code", "energy_above_hull_meV_per_atom": 86, "magnetic_order": "none"}, "run_times": {"this_property": ["Our DFT code, r²SCAN single point with Bader charges (6 atoms, 800 k-points): 39 s on 4 vCPUs (AMD EPYC)."]}}